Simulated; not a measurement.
{"formula": "BaTeF", "space_group": "C2/m", "property": "spin–orbit splittings at the band edges", "method": {"name": "r²SCAN with spin–orbit coupling", "program": "dft", "known_error": "In our tests on 11 semiconductors with no atom heavier than tellurium, r²SCAN's split-off energies were typically 5% under the measured ones (in Carrier and Wei, arXiv:cond-mat/0403409), while its gaps are usually too narrow, and its spin splittings have had only one test against measurement (Sakano et al., arXiv:1205.3005)."}, "notes": ["The bands, and so the gap, were made self-consistent with spin–orbit coupling, with no atom moved.", "The crystal has an inversion, which with time reversal keeps every level twofold, so no band's spins are split.", "Coordinates of k are in the reciprocal axes of the conventional cell.", "The remaining notes are on the crystal's structure and ground state.", "The gap in r²SCAN+rVV10 is typically 20 to 30% too narrow, by our tests."], "values": {"r²SCAN_gap_without_the_coupling_eV": 1.64, "r²SCAN_gap_with_the_coupling_eV": 1.54, "valence_top_at": "near k = (0.37, 0, 0.28)", "conduction_bottom_at": "near k = (0.72, 0.01, −0.42)", "valence_spin_splitting_meV": 0, "valence_spin_splitting_coefficient_α_eV_Å": 0, "conduction_spin_splitting_meV": 0, "conduction_spin_splitting_coefficient_α_eV_Å": 0}, "structure": {"cell": {"a": 6.552, "b": 6.622, "c": 7.82, "beta": 102.62}, "sites": [["Ba", "4i", 0.2177, 0, 0.8233], ["Te", "4i", 0.332, 0, 0.3616], ["F", "4g", 0, 0.2354, 0]], "relaxed_in": "r²SCAN+rVV10", "starting_structure": "a guess, made by putting other elements into another crystal's structure, and relaxing or resizing it with learned potentials"}, "ground_state": {"method": "r²SCAN+rVV10", "program": "dft", "energy_above_hull_meV_per_atom": 30, "magnetic_order": "none"}, "notes_on_the_results": {"notes": ["Without the coupling, neither edge is a threefold level that lies clear of the other bands, so no split-off energy is given."]}, "run_times": {"this_property": ["r²SCAN single point, 2 runs (6 atoms): 6 s (50 k-points) and 11 s (240 k-points) on 4 vCPUs (AMD EPYC).", "r²SCAN single point with band energies, 3 runs (6 atoms, 50 k-points): from 7 s (bands at 21 k-points) to 11 s (bands at 123 k-points) on 4 vCPUs (AMD EPYC), summing to 26 s.", "r²SCAN+SOC single point with band energies (6 atoms, 50 k-points, with a search for the band edges over many further k-points): 13 s on 16 vCPUs (AMD EPYC).", "Together these used 6.3 vCPU-minutes."]}}